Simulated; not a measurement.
{"formula": "Pt2Al3", "space_group": "P-3m1", "property": "relaxed structure and ground state", "method": {"name": "LAK", "program": "VASP 6.6.1", "in_general": "The crystal is relaxed with density functional theory in VASP, a plane-wave PAW code, using LAK, a meta-GGA functional, with spin. DFT starts from a learned potential's guess (PET-MAD or PET-OMat) where that lies near the starting structure, and from the starting structure too where the guess goes far. A few collinear magnetic orders are tried wherever a moment survives, and the relaxation keeps the starting symmetry unless such an order lowers it. All this is at 0 K, for perfectly ordered crystals, without zero-point energy, spin–orbit coupling, a Hubbard U or long-range dispersion forces. VASP gives the energies, forces and stresses, and our own optimiser moves the atoms and the cell, with the stress corrected for the finite cutoff."}, "structure": {"cell": {"a": 4.23, "c": 5.215}, "sites": [["Pt", "2d", "1/3", "2/3", 0.169], ["Al", "1a", 0, 0, 0], ["Al", "2d", "1/3", "2/3", 0.6482]], "relaxed_in": "LAK", "starting_structure": "a calculated one from the Materials Project", "before_relaxation": {"space_group": "P-3m1", "cell": {"a": 4.207, "c": 5.189}, "sites": [["Pt", "2d", "1/3", "2/3", 0.1661], ["Al", "1a", 0, 0, 0], ["Al", "2d", "1/3", "2/3", 0.6468]]}}, "values": {"volume_Å3_per_atom": 16.16, "density_g_per_cm3": 9.68, "formation_energy_eV_per_atom": -1.043, "band_gap_eV": 0.0, "magnetic_order": "none"}, "notes_on_the_results": {"notes": ["Relaxed Pt₂Al₃: space group P-3m1, 5 atoms in the primitive cell, 16.16 Å³ per atom, 9.68 g/cm³", "Neighbours: Pt has 8 Al at 2.50 to 2.72 Å and 3 Pt at 3.01 Å. Al1 has 6 Pt at 2.60 Å and 6 Al at 3.05 Å. Al2 has 5 Pt (1 at 2.50, 3 at 2.62 and 1 at 2.72 Å) and 6 Al (3 at 2.89 and 3 at 3.05 Å).", "Formation energy: −1.043 eV per atom, from fcc Pt (space group Fm-3m, ferromagnetic in LAK, unlike the real metal) and fcc Al (space group Fm-3m).", "Magnetism: no moments. No lower state came from starting with parallel spins.", "Band gap (LAK): none, so it is a metal. The density of states at the Fermi level, averaged over about 0.1 eV, is 0.17 per eV per atom."]}, "run_times": {"this_calculation": ["VASP, LAK single point, 4 runs (5 atoms): from 44 s (288 k-points, light settings) to 2.1 min (800 k-points) on 4 vCPUs (AMD EPYC), summing to 5.2 min.", "The learned potential PET-OMat, finite-difference Hessian to precondition DFT's relaxation, 2 runs (5 atoms): 10 to 12 s each on 4 vCPUs (AMD EPYC).", "VASP, LAK relaxation (5 atoms, 288 k-points, 3 steps): 2.7 min on 4 vCPUs (AMD EPYC).", "VASP, LAK relaxation (5 atoms, 800 k-points, 3 steps): 2.5 min on 16 vCPUs (Intel Xeon).", "VASP, LAK single point with band energies (5 atoms, 486 k-points, bands at 170 k-points): 4.6 min on 4 vCPUs (AMD EPYC).", "Together these used 92 vCPU-minutes."]}}